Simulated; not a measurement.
{"formula": "MnC4N6", "space_group": "P4_2/mnm", "property": "relaxed structure and formation energy", "method": {"name": "r²SCAN", "program": "dft", "known_error": "On compounds other than oxides and halides in our tests, it missed measured formation enthalpies by 0.06 eV per atom and volumes by 1.6% on average. Its competing phases and elements may have used one too. Put on one zero, their energies agreed within 0.13 meV per atom in nine of ten, but about one magnetic run in fifty ended in another state."}, "notes": ["A learned potential took the relaxation's first steps, and DFT finished it. No distortion of lower symmetry was looked for, except any that an order of spins or orbitals brings, so the crystal may be unstable against one.", "The hull is built from a list of measured and predicted phases of these elements, in the same method. Most of those were relaxed by a learned potential and then loosely by DFT, which in a few left the potential's cell as it was.", "In our tests the cohesive energies of 22 transition metals missed by 0.4 eV per atom on average, and a compound carries its elements' errors in proportion.", "A label such as N1 counts that element's sites, in the structure's order.", "r²SCAN can choose the wrong magnetic order, or give one to a crystal that really has none."], "caution": "Some of these results are doubtful; see the notes after them.", "values": {"formation_energy_eV_per_atom": 0.183, "energy_above_hull_meV_per_atom": 301, "cohesive_energy_eV_per_atom": 5.49, "band_gap_eV": 2.91, "gap_is_direct": false, "least_direct_gap_eV": 2.96, "density_g_per_cm3": 1.7, "volume_Å3_per_atom": 16.57, "magnetic_order": "antiferromagnetic", "kind_of_order_is_decided_in_this_method": true, "net_moment_μB_per_formula_unit": 0.0, "dimensions_of_bonding": 3, "is_polar": false, "nearest_neighbours_Å": {"C–N": 1.16, "Mn–N": 2.16}, "neighbours": {"Mn": "6 N (4 at 2.16 and 2 at 2.33 Å) [MnN₆ octahedron, angles 87 to 93°]", "C": "2 N at 1.16 and 1.30 Å (174° apart)", "N1": "2 C at 1.30 Å (121° apart) and 1 Mn at 2.33 Å", "N2": "1 C at 1.16 Å and 1 Mn at 2.16 Å (C–N–Mn 160°)"}, "lowest_mixture_of_other_formulas": [{"formula": "N2", "space_group": "Pa-3", "share_of_atoms": 0.364, "formation_energy_eV_per_atom": -0.016, "structure_is_from": "the Materials Project"}, {"formula": "MnCN2", "space_group": "P6_3/mmc", "share_of_atoms": 0.364, "formation_energy_eV_per_atom": -0.31, "structure_is_from": "our own calculations"}, {"formula": "C", "share_of_atoms": 0.273}], "energy_above_that_mixture_meV_per_atom": 301}, "measured": ["Measured on MnC4N6 (Pnnm): volume 15.27 Å³/atom (123 K, diffraction).", "Measured on MnC4N6 (Pnnm): volume 15.41 Å³/atom (diffraction)."], "structure": {"cell": {"a": 6.953, "c": 7.541}, "sites": [["Mn", "2a", 0, 0, 0], ["C", "8j", 0.302, 0.302, 0.1504], ["N", "4f", 0.2372, 0.2372, 0], ["N", "8j", 0.3494, 0.3494, 0.2918]], "relaxed_in": "r²SCAN", "before_relaxation": {"source": "a calculated one from the Materials Cloud three-dimensional crystals database, as copied in the data set Massive Atomic Diversity", "space_group": "P4_2/mnm", "cell": {"a": 6.895, "c": 7.506}, "sites": [["Mn", "2a", 0, 0, 0], ["C", "8j", 0.302, 0.302, 0.1518], ["N", "4f", 0.2377, 0.2377, 0], ["N", "8j", 0.3505, 0.3505, 0.2949]]}}, "notes_on_the_results": {"notes": ["The formation energy is relative to antiferromagnetic δ-Mn (lower in r²SCAN than its usual form), graphite and N₂ molecules.", "The MnCN₂ in the mixture lies 6 meV per atom below a measured form, which is in space group R-3m (COD 1100721).", "Another structure of this formula, a measured one (COD 1526680) in space group Pnnm, is level with the crystal, and its volume is about 6% smaller.", "The band gap is indirect, from Γ to Z. The least direct gap lies at X.", "Without a U, the gap in r²SCAN of a compound with moments on an open d shell can be several times too narrow."]}, "run_times": {"relaxation_and_ground_state": ["The learned potential PET-OMat, first guess at the structure, which DFT may not use (22 atoms): 7 s on 4 vCPUs (Intel Xeon).", "r²SCAN single point, 4 runs (22 atoms, spin-polarised): from 12 s (32 k-points, light settings) to 16 s (36 k-points) on 4 vCPUs (AMD EPYC), summing to 58 s.", "r²SCAN single point, 5 runs (spin-polarised): from 10 s (44 atoms, 16 k-points, light settings) to 14 s (22 atoms, 108 k-points) on 16 vCPUs (AMD EPYC), summing to 56 s.", "r²SCAN relaxation (22 atoms, 36 k-points, spin-polarised, 7 steps): 13 s on 16 vCPUs (AMD EPYC).", "r²SCAN single point with band energies, 2 runs (22 atoms, 108 k-points, spin-polarised): 16 s (bands at 63 k-points) and 22 s (bands at 47 k-points) on 16 vCPUs (AMD EPYC).", "Together these used 33 vCPU-minutes."]}}